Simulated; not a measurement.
{"formula": "MgHg4S5", "space_group": "P3m1", "property": "Bader charges", "method": {"name": "r²SCAN+rVV10, with Bader's analysis of the density", "program": "our DFT code", "known_error": "In our tests on over 100 crystals, our DFT code's and VASP's mean charges of an element differed by 0.01 e in the median, and by about 0.3 e at most, in perchlorates, where our DFT code's match a calculation with all the electrons."}, "notes": ["Sites are numbered by element in the order of the structure's list, and are given only where an element's atoms differ by 0.05 e or more.", "A Bader charge is not an oxidation state: in a salt it's usually smaller, and in an alloy it also counts how the atoms share the space.", "Our own script averages the atoms' charges, and gives any maximum of the density on a bond between two like atoms of a non-metal or metalloid to those atoms.", "The values leave out spin–orbit coupling.", "The remaining notes are on the crystal's structure and ground state.", "The ground state's two gaps alone don't show whether spin–orbit coupling has inverted the bands."], "caution": "The crystal's structure or ground state is in some doubt; see the notes after the results.", "values": {"mean_charges_e": {"Mg": 1.68, "Hg": 0.59, "S": -0.81}, "charges_of_unlike_sites_e": {"S1": -0.88, "S2": -0.61, "S3": -0.59, "S4": -0.6, "S5": -0.87, "S6": -1.39, "S7": -1.39, "S8": -0.59, "S9": -0.59, "S10": -0.6}, "mean_basin_volumes_Å3": {"Mg": 6.6, "Hg": 24.9, "S": 28.7}}, "structure": {"cell": {"a": 4.138, "c": 33.705}, "sites": [["Mg", "1a", 0, 0, 0], ["Mg", "1a", 0, 0, 0.1949], ["Hg", "1a", 0, 0, 0.3927], ["Hg", "1a", 0, 0, 0.596], ["Hg", "1a", 0, 0, 0.7995], ["Hg", "1b", "1/3", "2/3", 0.0954], ["Hg", "1b", "1/3", "2/3", 0.2905], ["Hg", "1b", "1/3", "2/3", 0.4943], ["Hg", "1b", "1/3", "2/3", 0.6977], ["Hg", "1b", "1/3", "2/3", 0.901], ["S", "1a", 0, 0, 0.1221], ["S", "1a", 0, 0, 0.3169], ["S", "1a", 0, 0, 0.5203], ["S", "1a", 0, 0, 0.7237], ["S", "1a", 0, 0, 0.9272], ["S", "1b", "1/3", "2/3", 0.0196], ["S", "1b", "1/3", "2/3", 0.2145], ["S", "1b", "1/3", "2/3", 0.4185], ["S", "1b", "1/3", "2/3", 0.622], ["S", "1b", "1/3", "2/3", 0.8254]], "relaxed_in": "r²SCAN+rVV10", "starting_structure": "a calculated one from the Alexandria database"}, "ground_state": {"method": "r²SCAN+rVV10", "program": "our DFT code", "energy_above_hull_meV_per_atom": 52, "magnetic_order": "none"}, "notes_on_the_results": {"notes": ["The remaining notes are on the crystal's structure and ground state.", "In r²SCAN+rVV10, a gap as narrow as this crystal's is often half the real one, or less."]}, "run_times": {"this_property": ["Our DFT code, r²SCAN+rVV10 single point with Bader charges (20 atoms, 144 k-points): 29 s on 16 vCPUs (AMD EPYC)."]}}